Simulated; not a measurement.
{"formula": "NaSrZn2F8", "space_group": "I-4", "property": "electric field gradients and quadrupole couplings", "method": {"name": "r²SCAN", "program": "dft", "known_error": "In our tests on 74 crystals, none a known magnet or with a U, 83 quadrupole couplings lay typically 10% from the measured ones, but small ones can be far off, and in four salts with nearly degenerate d orbitals Fe's Mössbauer splittings were mostly 1.6 to 3 times too large."}, "notes": ["The gradients are for atoms at rest. Vzz is the tensor's principal value of largest size. A coupling is the size of eQVzz/h, for the isotope's tabulated quadrupole moment Q (Stone, IAEA, INDC(NDS)-0833, 2021). A site's number counts its element's sites in the structure's order.", "The gradients are those of the magnetic state, whose order, uneven filling of the orbitals or slight distortion can give a site a gradient or an asymmetry that the structure's symmetry forbids. Where it makes a site's atoms differ, the largest is given. An NQR line leaves out the hyperfine field of that order, which would split it.", "The remaining notes are on the crystal's structure and ground state.", "Without a U, r²SCAN can turn an insulating oxide or halide with moments into a metal.", "r²SCAN can give a metal moments that are too large, or that the real one lacks, and can choose the wrong order."], "structure": {"cell": {"a": 5.433, "c": 11.035}, "sites": [["Na", "2a", 0, 0, 0], ["Sr", "2c", 0, 0.5, 0.25], ["Zn", "2b", 0, 0, 0.5], ["Zn", "2d", 0, 0.5, 0.75], ["F", "8g", 0.1666, 0.2477, 0.8317], ["F", "8g", 0.1762, 0.7505, 0.421]], "relaxed_in": "r²SCAN", "starting_structure": "a calculated one from the Alexandria database"}, "values": {"sites": {"Na": {"Vzz_1e21_V_per_m2": 0.19, "asymmetry": 0.0, "Vzz_axis": "along c", "isotope": "23Na", "quadrupole_coupling_size_MHz": 0.489, "highest_NQR_line_MHz": 0.245}, "Sr": {"Vzz_1e21_V_per_m2": 0.77, "asymmetry": 0.0, "isotope": "87Sr", "quadrupole_coupling_size_MHz": 5.71, "highest_NQR_line_MHz": 0.951}, "Zn1": {"Vzz_1e21_V_per_m2": -1.18, "asymmetry": 0.0, "isotope": "67Zn", "quadrupole_coupling_size_MHz": 3.49, "highest_NQR_line_MHz": 1.05}, "Zn2": {"Vzz_1e21_V_per_m2": -1.36, "asymmetry": 0.0, "isotope": "67Zn", "quadrupole_coupling_size_MHz": 4.02, "highest_NQR_line_MHz": 1.2}, "F1": {"Vzz_1e21_V_per_m2": 10.1, "asymmetry": 0.18}, "F2": {"Vzz_1e21_V_per_m2": 10.7, "asymmetry": 0.22}}}, "ground_state": {"method": "r²SCAN", "program": "dft", "energy_above_hull_meV_per_atom": 74, "magnetic_order": "ferromagnetic", "kind_of_order_is_decided_in_this_method": false}, "notes_on_the_results": {"notes": ["At Sr, Zn1, Zn2, F1 and F2, a coarser mesh of k-points may change the gradient by up to a quarter, or by 0.04 × 10²¹ V/m² where it is small.", "The remaining notes are on the crystal's structure and ground state.", "The ground state's Fermi level lies about 0.2 eV below a gap of about 5.9 eV, with 1 hole between them for every 12 atoms."]}, "run_times": {"this_property": ["r²SCAN single point with electric field gradients, 2 runs (12 atoms, spin-polarised): 41 s (600 k-points) and 87 s (1,152 k-points) on 16 vCPUs (Intel Xeon)."]}}